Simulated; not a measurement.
{"material": "ZnO with Be on 50% of the cation sites, stress-free", "wanted": "its permittivity, stiffness and piezoelectric constants", "series": ["ZnO with 24 X on cation sites, in a cell of 48 formula units, stress-free: the element X changes", "ZnO with n Be on cation sites, in a cell of 48 formula units, stress-free: the number n changes"], "method": "Plane-wave PAW DFT in our DFT code, at 0 K, in a neutral periodic cell of 48 formula units, Zn24Be24O48, with a smooth cutoff centred at 570 eV (510 in HSE06). Structures were searched with the learned potential PET-MAD, and relaxed on the forces of r²SCAN+rVV10. The cations are in one fixed quasi-random arrangement. The cell's a and c are relaxed, and it keeps its hexagonal shape. Values in r²SCAN, PBEsol, LDA and HSE06 are each relaxed again in that functional, on its own lattice. Gaps are between the last filled and the first empty level on four k-points that include Γ, after a search for lower electronic states. Optical permittivities and Born charges are by perturbation theory, on k-points that our DFT code refines. The ions' harmonic response, the stiffness and the Berry phases are by finite differences on a shifted 2×2×2 k-mesh, and in HSE06 on those four points.", "definitions": "Permittivities are relative and at fixed strain, stiffnesses are at fixed field, and piezoelectric constants are the proper ones. All are those of one domain, with no part from moving walls, hopping defects or a change of phase. Axis 3 is c, from a cation to the anion that it bonds along c, and the tensors are averaged about it. d33f = e33/C33 and e31f = e31 − e33·C13/C33 are a clamped film's, kt² = e33²/(e33² + ε₀·ε33·C33), and the sound speed is the longitudinal one at open circuit. The effective polar frequency is that at which one vibration with all the Born charges' strength would give the ions' part of the permittivity. The shifts are means along axis 3, for a field or a strain along it, and linearity is tested only there. Coordinations are Hoppe's effective ones.", "known_errors": ["Mean errors of r²SCAN+rVV10 against measurements at room temperature, with marks that were set beforehand: undoped wurtzites' stiffness, 5% on 15 values (mark 10%); undoped wurtzites' piezoelectric constants, 17% on 6 values (mark 20%); undoped wurtzites' static permittivity, 8% on 5 values (mark 15%); d33 in wurtzite alloys other than AlScN, 57% on 4 values (mark 30%), which misses; their gain in d33, 37% on 6 changes with doping (mark 50%); wurtzites' optical permittivity, 12% on 11 values (mark 10%) and 37% on 5 changes with doping (mark 50%), which misses.", "For ZnO and its alloys alone, the sizes were off by these amounts: static permittivity +12 to +18% (2 values); constants e +9 to +43% (3 values); constants d +71 to +122% (2 values); stiffness −19 to +14% (5 values); optical permittivity +13 to +20% (7 values).", "Most alloys' measured values are films' or resonators', and laboratories differ by up to about half, so that error may not all be the method's. Strained films, GaN's piezoelectric constants and hosts other than AlN, GaN and ZnO weren't checked against measurements.", "Against denser k-meshes, in three alloys, the semilocal permittivities, stiffnesses and e33 moved by 0.2% at most, and the shears' e by under 2%.", "In 8 polar cells VASP, along our DFT code's patterns of shifts, differed on average by 12.6% in the ions' part of ε33, 1.2% in e33 and 0.3% in C33.", "In 12 nitride alloys, the standard deviation between two or three quasi-random arrangements was 0 to 8% in e33, 1 to 12% in d33f and 0 to 5% in ε33."], "doubts": ["Some of these results are doubtful; see the notes after them."], "phases": {"wurtzite": {"static_permittivity_33": {"r²SCAN+rVV10": 9.33, "r²SCAN": 9.6, "PBEsol": 9.78, "LDA": 9.15, "HSE06": 10.12}, "static_permittivity_11": {"r²SCAN+rVV10": 8.91, "r²SCAN": 9.49, "PBEsol": 9.18, "LDA": 8.57, "HSE06": 8.79}, "optical_permittivity_33": {"r²SCAN+rVV10": 3.61, "r²SCAN": 3.6, "PBEsol": 3.94, "LDA": 3.87, "HSE06": 3.42}, "optical_permittivity_11": {"r²SCAN+rVV10": 3.54, "r²SCAN": 3.52, "PBEsol": 3.85, "LDA": 3.78, "HSE06": 3.35}, "e33_C_per_m2": {"r²SCAN+rVV10": 0.7, "r²SCAN": 0.53, "PBEsol": 0.7, "LDA": 0.83, "HSE06": -0.1}, "e31_C_per_m2": {"r²SCAN+rVV10": -0.49, "r²SCAN": -0.46, "PBEsol": -0.48, "LDA": -0.52, "HSE06": -0.45}, "e15_C_per_m2": {"r²SCAN+rVV10": -0.31, "r²SCAN": -0.23, "PBEsol": -0.31, "LDA": -0.35, "HSE06": -0.23}, "d33_pm_per_V": {"r²SCAN+rVV10": 4.7, "r²SCAN": 4.1, "PBEsol": 4.6, "LDA": 4.8, "HSE06": 1.2}, "d31_pm_per_V": {"r²SCAN+rVV10": -2.6, "r²SCAN": -2.4, "PBEsol": -2.6, "LDA": -2.6, "HSE06": -1.5}, "d15_pm_per_V": {"r²SCAN+rVV10": -4.4, "r²SCAN": -3.4, "PBEsol": -4.7, "LDA": -5.0, "HSE06": -3.3}, "d33f_pm_per_V": {"r²SCAN+rVV10": 2.5, "r²SCAN": 2.0, "PBEsol": 2.55, "LDA": 2.73, "HSE06": -0.58}, "e31f_C_per_m2": {"r²SCAN+rVV10": -0.79, "r²SCAN": -0.69, "PBEsol": -0.77, "LDA": -0.86, "HSE06": -0.39}, "thickness_coupling_kt2_percent": {"r²SCAN+rVV10": 2.1, "r²SCAN": 1.2, "PBEsol": 2.0, "LDA": 2.7, "HSE06": 0.1}, "C33_GPa": {"r²SCAN+rVV10": 281, "r²SCAN": 266, "PBEsol": 275, "LDA": 304, "HSE06": 182}, "C11_GPa": {"r²SCAN+rVV10": 277, "r²SCAN": 266, "PBEsol": 267, "LDA": 289, "HSE06": 263}, "C12_GPa": {"r²SCAN+rVV10": 134, "r²SCAN": 128, "PBEsol": 127, "LDA": 140, "HSE06": 119}, "C13_GPa": {"r²SCAN+rVV10": 119, "r²SCAN": 116, "PBEsol": 113, "LDA": 123, "HSE06": 108}, "C44_GPa": {"r²SCAN+rVV10": 69, "r²SCAN": 69, "PBEsol": 65, "LDA": 69, "HSE06": 71}, "sound_speed_along_c_km_per_s": {"r²SCAN+rVV10": 7.67, "r²SCAN": 7.46, "PBEsol": 7.61, "LDA": 7.89, "HSE06": 6.15}, "gap_eV": {"r²SCAN+rVV10": 3.03, "r²SCAN": 3.06, "PBEsol": 2.45, "LDA": 2.61, "HSE06": 4.34}, "lattice_constants_A": {"r²SCAN+rVV10": [2.959, 4.779], "r²SCAN": [2.967, 4.791], "PBEsol": [2.963, 4.791], "LDA": [2.929, 4.741], "HSE06": [2.975, 4.789]}, "what_explains_them_in_r²SCAN+rVV10": {"c_over_a": 1.615, "mean_u": 0.3794, "least_and_most_buckling_of_a_column_A": [0.42, 0.72], "volume_per_cation_site_A3": 18.12, "density_g_per_cm3": 4.874, "by_element": {"Zn": {"coordination": 4.0, "bond_A": 1.941, "bader_charge_e": 1.29, "born_charge_11_33_e": [1.98, 2.08], "shift_against_O_pm_per_MV_per_cm": 0.31, "shift_against_O_pm_per_percent_of_strain": 1.48}, "Be": {"coordination": 3.9, "bond_A": 1.679, "bader_charge_e": 1.76, "born_charge_11_33_e": [1.92, 1.94], "shift_against_O_pm_per_MV_per_cm": 0.25, "shift_against_O_pm_per_percent_of_strain": -0.08}, "O": {"coordination": 3.3, "bond_A": 1.756, "bader_charge_e": -1.52, "born_charge_11_33_e": [-1.95, -2.01]}}, "largest_shear_stress_that_the_held_shape_leaves_GPa": 1.2, "effective_polar_frequency_11_33_per_cm": [489, 485], "ions'_part_of_the_permittivity_33": {"linear": 5.72, "between fields of ±1 MV/cm": 5.72}, "with_the_ions_clamped": {"e33_C_per_m2": -0.62, "C33_GPa": 397}, "ions'_part_of_e33_C_per_m2": {"linear": 1.32, "between strains of ±0.5%": 1.31}}}}, "changes": {"from": "ZnO, stress-free", "the wurtzite phase's static permittivity along c": {"r²SCAN+rVV10": -0.19, "r²SCAN": -0.05, "PBEsol": -1.08, "LDA": -0.96, "HSE06": 1.08, "methods_agree_on_the_sign": "no"}, "the wurtzite phase's e33, in C/m²": {"r²SCAN+rVV10": -0.63, "r²SCAN": -0.73, "PBEsol": -0.55, "LDA": -0.49, "HSE06": -1.26, "methods_agree_on_the_sign": "yes"}, "the wurtzite phase's d33 with its plane clamped, in pm/V": {"r²SCAN+rVV10": -3.45, "r²SCAN": -3.71, "PBEsol": -3.2, "LDA": -2.78, "HSE06": -5.88, "methods_agree_on_the_sign": "yes"}, "the wurtzite phase's thickness coupling kt², in %": {"r²SCAN+rVV10": -6.5, "r²SCAN": -6.6, "PBEsol": -4.9, "LDA": -4.8, "HSE06": -7.0, "methods_agree_on_the_sign": "yes"}, "the wurtzite phase's C33, in GPa": {"r²SCAN+rVV10": 58, "r²SCAN": 45, "PBEsol": 58, "LDA": 65, "HSE06": -37, "methods_agree_on_the_sign": "no"}}, "r²SCAN+rVV10_structure_of_the_wurtzite_phase": {"cell_A": [[8.878, 0.0, 0.0], [0.0, 10.251, 0.0], [0.0, 0.0, 9.558]], "fractional_positions": {"Zn": "0.0133 0.9824 0.9981; 0.1771 0.2581 0.0017; 0.0204 0.9891 0.5058; 0.1790 0.2577 0.4985; 0.0014 0.1481 0.7453; 0.1742 0.4219 0.7562; 0.0049 0.6768 0.2337; 0.0117 0.5137 0.4889; 0.0178 0.6818 0.7696; 0.3342 0.1622 0.2442; 0.4906 0.4233 0.2389; 0.4884 0.2526 0.5066; 0.5006 0.9078 0.2471; 0.4923 0.9083 0.7568; 0.8269 0.2511 0.0136; 0.6558 0.9996 0.5034; 0.8294 0.2506 0.4738; 0.6552 0.1649 0.7525; 0.8340 0.4141 0.7577; 0.6522 0.4990 0.0020; 0.8405 0.9280 0.2387; 0.6566 0.5080 0.5021; 0.8298 0.7491 0.5026; 0.6554 0.6632 0.7555", "Be": "0.0100 0.1716 0.2556; 0.1631 0.4254 0.2463; 0.0039 0.5100 0.0172; 0.1879 0.7508 0.0030; 0.1829 0.9167 0.2465; 0.1872 0.7546 0.4907; 0.1807 0.9062 0.7504; 0.3395 0.9873 0.9983; 0.4935 0.2353 0.9960; 0.3311 0.9871 0.5016; 0.3297 0.1586 0.7569; 0.4789 0.4149 0.7568; 0.3207 0.5126 0.0015; 0.4961 0.7460 0.0082; 0.3322 0.6674 0.2435; 0.3335 0.5132 0.4914; 0.4855 0.7468 0.4912; 0.3378 0.6663 0.7338; 0.6566 0.9979 0.0047; 0.6645 0.1708 0.2389; 0.8378 0.4227 0.2505; 0.8129 0.7552 0.0105; 0.6590 0.6651 0.2467; 0.8329 0.9059 0.7660", "O": "0.0332 0.0114 0.2024; 0.1535 0.2673 0.2062; 0.0111 0.1632 0.4241; 0.1914 0.4324 0.4210; 0.0068 0.9619 0.7143; 0.1845 0.2402 0.7035; 0.0008 0.1634 0.9452; 0.1620 0.4459 0.9566; 0.9999 0.4882 0.1914; 0.1939 0.7637 0.1781; 0.0282 0.6942 0.4390; 0.1952 0.9039 0.4264; 0.9994 0.5102 0.6875; 0.1958 0.7573 0.6775; 0.0054 0.6763 0.9753; 0.1973 0.8978 0.9266; 0.3208 0.9892 0.1677; 0.5144 0.2466 0.1669; 0.3345 0.1334 0.4434; 0.4738 0.4283 0.4404; 0.3161 0.0053 0.6848; 0.4704 0.2568 0.7082; 0.3470 0.1461 0.9353; 0.4671 0.4074 0.9369; 0.3088 0.5157 0.1772; 0.4957 0.7241 0.1818; 0.3336 0.6669 0.4278; 0.4785 0.9019 0.4531; 0.3446 0.5131 0.6771; 0.4821 0.7379 0.6663; 0.3393 0.6660 0.9349; 0.5002 0.9090 0.9639; 0.6638 0.0204 0.1744; 0.8346 0.2518 0.2153; 0.6489 0.1666 0.4083; 0.8337 0.4316 0.4197; 0.6871 0.9840 0.7044; 0.8322 0.2435 0.6765; 0.6467 0.1554 0.9516; 0.8544 0.4341 0.9569; 0.6853 0.5087 0.2047; 0.8056 0.7469 0.1804; 0.6419 0.6831 0.4219; 0.8351 0.9238 0.4366; 0.6372 0.4796 0.7063; 0.8313 0.7595 0.7056; 0.6573 0.6848 0.9554; 0.8138 0.9073 0.9457"}}, "notes_on_the_results": {"doubts": ["The methods disagree widely on the wurtzite phase's d33 with its plane clamped, in pm/V: from -0.58 to 2.73."]}, "run_times": ["one phase's search with PET-MAD, and its r²SCAN+rVV10 relaxations in our DFT code, 2 runs (96 atoms): 102 to 127 s each on 8 vCPUs (Intel Xeon).", "r²SCAN+rVV10 relaxations and responses to fields and strains, for 1 phase, in our DFT code (96 atoms): 2,572 s on 16 vCPUs (AMD EPYC 9755).", "the phases relaxed again in r²SCAN, in our DFT code, with steps from PET-MAD (96 atoms): 46 s on 8 vCPUs (AMD EPYC).", "r²SCAN relaxations and responses to fields and strains, for 1 phase, in our DFT code (96 atoms): 1,658 s on 16 vCPUs (Intel Xeon 6975P-C).", "the phases relaxed again in PBEsol, in our DFT code, with steps from PET-MAD (96 atoms): 61 s on 8 vCPUs (Intel Xeon).", "PBEsol relaxations and responses to fields and strains, for 1 phase, in our DFT code (96 atoms): 1,006 s on 16 vCPUs (Intel Xeon 6975P-C).", "the phases relaxed again in LDA, in our DFT code, with steps from PET-MAD (96 atoms): 39 s on 8 vCPUs (AMD EPYC).", "LDA relaxations and responses to fields and strains, for 1 phase, in our DFT code (96 atoms): 1,042 s on 16 vCPUs (Intel Xeon 6975P-C).", "HSE06 relaxations and responses to fields and strains, for 1 phase, in our DFT code (96 atoms): 7,482 s on 16 vCPUs (Intel Xeon 6975P-C)."]}